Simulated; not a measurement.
{"formula": "FrZnH3", "space_group": "P2_1/c", "property": "refractive index and optical absorption", "method": {"name": "r²SCAN by independent particles, moved to HSE06's gap, without excitons, local fields, phonons or spin–orbit coupling", "program": "dft", "known_error": "In our tests on 54 crystals with direct gaps over 1.2 eV, it missed the refractive index measured below the gap by 3% on average, while Abbe numbers were about a quarter too high, and absorption near the edge was often only half the measured."}, "notes": ["Coordinates of k are in the reciprocal axes of the conventional cell.", "The remaining notes are on the crystal's structure and ground state.", "Nearly all the compounds of Fr from which the hull is built are copies of like elements' compounds, so a missing competing phase is likelier than usual.", "The gap in r²SCAN is typically 20 to 30% too narrow, by our tests."], "structure": {"cell": {"a": 6.864, "b": 5.613, "c": 12.222, "beta": 116.35}, "sites": [["Fr", "4e", 0.2223, 0.2463, 0.1803], ["Zn", "4e", 0.3741, 0.6761, 0.969], ["H", "4e", 0.2819, 0.7349, 0.5612], ["H", "4e", 0.2828, 0.7309, 0.3314], ["H", "4e", 0.3473, 0.1409, 0.4614]], "relaxed_in": "r²SCAN", "starting_structure": "a guess, made by putting other elements into another crystal's structure, with its cell estimated from like compounds, by learned potentials and a fit to DFT's volumes"}, "values": {"refractive_index_at_long_wavelengths": 1.73, "electronic_permittivity": 3.01, "refractive_index_at_589_nm": 1.77, "birefringence_at_long_wavelengths": 0.007, "birefringence_at_589_nm": 0.01, "abbe_number": 26, "onset_of_direct_absorption_at_1_per_μm_eV": 4.94, "onset_above_band_gap_eV": 0.23, "onset_of_direct_absorption_at_10_per_μm_eV": 5.28, "direct_absorption_at_589_nm_per_μm": 0, "efficiency_of_an_ideal_solar_cell_0.5_μm_thick_by_direct_absorption_percent": 0.0}, "ground_state": {"method": "r²SCAN", "program": "dft", "energy_above_hull_meV_per_atom": 0, "magnetic_order": "none"}, "notes_on_the_results": {"notes": ["Every transition is moved up by 0.68 eV, which makes the least direct gap 4.72 eV, as in HSE06. That is also its band gap.", "The transition across r²SCAN's least direct gap, at the zone-boundary point k = (0.5, 0, 0), is forbidden or nearly so: its Kane energy 2|p|²/m is under 0.01 eV. The first transition at that point whose mean Kane energy is 1 eV or more lies 0.23 eV higher.", "Some polarisation reaches 1 per μm at 4.93 eV, and at 5.20 eV all of them do, a spread of 0.27 eV. The first polarisation lies along b and the last perpendicular to the bc plane, 90° apart.", "Up to 12 eV, the mean ε₂, smoothed by 0.1 eV, has peaks of 4.6 at 6.3 eV and 3.9 at 7.4 eV.", "The onsets share the error of HSE06's gap. In our tests on crystals other than halides to which it gave 4 to 6 eV, HSE06 missed 14 measured band gaps by 0.4 eV on average, nearly always too narrow, and 28 edges of absorption by as much, either way."]}, "run_times": {"this_property": ["HSE06 single point with band energies (20 atoms, 18 k-points, bands at 6 k-points): 29 s on 32 vCPUs (Intel Xeon).", "r²SCAN single point with independent-particle optics, 2 runs (20 atoms, 50 k-points): 46 s (1 k-point for the optics, 42 empty bands) and 18 min (80 empty bands, k·p interpolation between the k-points) on 4 vCPUs (Intel Xeon).", "Together these used 91 vCPU-minutes."]}}